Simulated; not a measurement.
{"formula": "HfZnAl4", "space_group": "Cmmm", "property": "electric field gradients and quadrupole couplings", "method": {"name": "r²SCAN", "program": "dft", "known_error": "In our tests on 74 crystals, 83 quadrupole couplings of various elements lay typically 10% from the measured ones, and within 25% four times in five, though small ones can be far off."}, "notes": ["The gradients are for atoms at rest. Vzz is the tensor's principal value of largest size. A coupling is the size of eQVzz/h, for the isotope's tabulated quadrupole moment Q (Stone, IAEA, INDC(NDS)-0833, 2021). A site's number counts its element's sites in the structure's order.", "Spin–orbit coupling is left out, which can move the gradients at and beside Hf. In our tests it moved some heavy elements' by next to nothing, and Bi's in Bi₂Se₃ by over half."], "caution": "Some of these results are doubtful; see the notes after them.", "values": {"sites": {"Hf": {"Vzz_1e21_V_per_m2": -0.59, "asymmetry": 0.35, "isotope": "177Hf", "quadrupole_coupling_size_MHz": 48.1, "highest_NQR_line_MHz": 10.2}, "Zn": {"Vzz_1e21_V_per_m2": 5.72, "asymmetry": 0.15, "isotope": "67Zn", "quadrupole_coupling_size_MHz": 16.9, "highest_NQR_line_MHz": 5.04}, "Al1": {"Vzz_1e21_V_per_m2": -1.3, "asymmetry": 0.08, "Vzz_axis": "along a", "isotope": "27Al", "quadrupole_coupling_size_MHz": 4.6, "highest_NQR_line_MHz": 1.38}, "Al2": {"Vzz_1e21_V_per_m2": 1.36, "asymmetry": 0.8, "Vzz_axis": "along a", "isotope": "27Al", "quadrupole_coupling_size_MHz": 4.83, "highest_NQR_line_MHz": 1.32}}}, "structure": {"cell": {"a": 4.047, "b": 12.279, "c": 3.968}, "sites": [["Hf", "2a", 0, 0, 0], ["Zn", "2c", 0.5, 0, 0.5], ["Al", "4i", 0, 0.3348, 0], ["Al", "4j", 0, 0.1698, 0.5]], "relaxed_in": "r²SCAN", "starting_structure": "a calculated one from the Alexandria database"}, "ground_state": {"method": "r²SCAN", "program": "dft", "energy_above_hull_meV_per_atom": 90, "magnetic_order": "none"}, "notes_on_the_results": {"notes": ["By Löwdin's projections, Al1's p orbital along the axis of Vzz holds 0.74 electrons, and the two across it 0.73 each on average; Al2's p orbital along the axis of Vzz holds 0.72 electrons, and the two across it 0.81 each on average. These counts move charge from anions to cations, so they compare only between sites with like neighbours, and to about 0.03 electron. In our tests an imbalance of under 0.2 electron followed the gradient poorly.", "At Hf and Zn, a coarser mesh of k-points may change the gradient by up to a quarter, or by 0.04 × 10²¹ V/m² where it is small."]}, "run_times": {"this_property": ["r²SCAN single point with electric field gradients (6 atoms, 4,200 k-points): 28 s on 16 vCPUs (Intel Xeon).", "r²SCAN single point with electric field gradients (6 atoms, 1,920 k-points): 46 s on 4 vCPUs (Intel Xeon).", "r²SCAN single point (6 atoms, 864 k-points): 9 s on 4 vCPUs (AMD EPYC).", "Together these used 11 vCPU-minutes."]}}